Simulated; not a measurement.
{"formula": "Mg2RuPt9", "space_group": "P4/mmm", "property": "relaxed structure and formation energy", "method": {"name": "r²SCAN", "program": "our DFT code", "known_error": "On alloys and other crystals with few anions or none in our tests, it missed measured formation enthalpies by 0.05 eV per atom and volumes by 1.5% on average. Its competing phases and elements may have used any of our builds. Put on one zero, their energies agreed within 0.13 meV per atom in nine of ten, but about one magnetic run in fifty ended in another state."}, "notes": ["A learned potential took the relaxation's first steps, and DFT finished it. No distortion of lower symmetry was looked for, except any that an order of spins or orbitals brings, so the crystal may be unstable against one.", "The values with spin–orbit coupling rest on a further run, with no atom moved and the spins started along c. All the others leave it out. In our tests on six compounds, our DFT code and VASP differed by 0.01 eV per atom on average in the coupling's effect on the formation energy.", "The hull is built from a list of measured and predicted phases of these elements, in the same method. Most of those were relaxed by a learned potential and then loosely by DFT, which in a few left the potential's cell as it was.", "In our tests the cohesive energies of 22 transition metals missed by 0.4 eV per atom on average, and a compound carries its elements' errors in proportion.", "The states at the Fermi level are averaged over about 0.1 eV.", "A label such as Pt1 counts that element's sites, in the structure's order.", "The formation energy is relative to hcp Mg, hcp Ru and fcc Pt.", "Our list of phases has no other structure of this formula, so none was compared.", "The magnetic orders were compared without spin–orbit coupling, which is strong on Ru, and can change which is lowest.", "r²SCAN can give a metal moments that are too large, or that the real one lacks, and can choose the wrong order."], "structure": {"cell": {"a": 3.925, "c": 11.791}, "sites": [["Mg", "2g", 0, 0, 0.3357], ["Ru", "1a", 0, 0, 0], ["Pt", "1c", 0.5, 0.5, 0], ["Pt", "2e", 0, 0.5, 0.5], ["Pt", "2h", 0.5, 0.5, 0.3335], ["Pt", "4i", 0, 0.5, 0.1657]], "relaxed_in": "r²SCAN", "before_relaxation": {"source": "a calculated one from the Alexandria database", "space_group": "P4/mmm", "cell": {"a": 3.943, "c": 11.92}, "sites": [["Mg", "2g", 0, 0, 0.3355], ["Ru", "1a", 0, 0, 0], ["Pt", "1c", 0.5, 0.5, 0], ["Pt", "2e", 0, 0.5, 0.5], ["Pt", "2h", 0.5, 0.5, 0.3331], ["Pt", "4i", 0, 0.5, 0.1641]]}}, "values": {"formation_energy_eV_per_atom": -0.419, "energy_above_hull_meV_per_atom": 16, "cohesive_energy_eV_per_atom": 5.49, "band_gap_eV": 0.0, "states_at_fermi_level_per_eV_per_atom": 0.71, "unenhanced_sommerfeld_coefficient_mJ_per_K2_per_mol_of_atoms": 1.67, "density_g_per_cm3": 17.41, "volume_Å3_per_atom": 15.14, "magnetic_order": "antiferromagnetic", "kind_of_order_is_decided_in_this_method": true, "net_moment_μB_per_formula_unit": 0.0, "formation_energy_with_spin_orbit_eV_per_atom": -0.397, "band_gap_with_spin_orbit_eV": 0.0, "states_at_fermi_level_with_spin_orbit_per_eV_per_atom": 0.77, "dimensions_of_bonding": 3, "is_polar": false, "nearest_neighbours_Å": {"Mg–Pt": 2.76, "Pt–Pt": 2.77, "Ru–Pt": 2.77}, "neighbours": {"Mg": "12 Pt (4 at 2.76, 4 at 2.78 and 4 at 2.81 Å) [cuboctahedron]", "Ru": "12 Pt (8 at 2.77 and 4 at 2.78 Å) [cuboctahedron]", "Pt1": "8 Pt at 2.77 Å and 4 Ru at 2.78 Å [cuboctahedron]", "Pt2": "4 Mg at 2.76 Å and 8 Pt at 2.78 Å [cuboctahedron]", "Pt3": "8 Pt (4 at 2.78 and 4 at 2.79 Å) and 4 Mg at 2.78 Å [cuboctahedron]", "Pt4": "2 Ru at 2.77 Å, 8 Pt (2 at 2.77, 4 at 2.78 and 2 at 2.79 Å) and 2 Mg at 2.81 Å [cuboctahedron]"}, "shortest_distances_of_other_pairs_Å": {"Mg–Mg": 3.87, "Ru–Ru": 3.93, "Mg–Ru": 3.96}, "lowest_mixture_of_other_formulas": [{"formula": "MgPt3", "space_group": "Pm-3m", "share_of_atoms": 0.5, "formation_energy_eV_per_atom": -0.625, "structure_is_from": "the Materials Project"}, {"formula": "MgPt7", "space_group": "Fm-3m", "share_of_atoms": 0.333, "formation_energy_eV_per_atom": -0.348, "structure_is_from": "the Materials Project"}, {"formula": "RuPt", "space_group": "P4/nmm", "share_of_atoms": 0.167, "formation_energy_eV_per_atom": -0.037, "structure_is_from": "Alexandria"}], "energy_above_that_mixture_meV_per_atom": 16}, "run_times": {"relaxation_and_ground_state": ["The learned potential PET-MAD, first guess at the structure, which DFT may not use (12 atoms): 11 s on 4 vCPUs (Intel Xeon).", "Our DFT code, r²SCAN single point, 3 runs (12 atoms): from 15 s (256 k-points, light settings) to 38 s (256 k-points, spin-polarised, light settings) on 4 vCPUs (Intel Xeon), summing to 75 s.", "Our DFT code, r²SCAN single point, 8 runs (spin-polarised): from 14 s (24 atoms, 128 k-points, light settings) to 89 s (24 atoms, 324 k-points) on 16 vCPUs (Intel Xeon), summing to 4.5 min.", "Our DFT code, r²SCAN relaxation, 4 runs (spin-polarised): from 19 s (12 atoms, 196 k-points, 5 steps) to 51 s (24 atoms, 324 k-points, 4 steps) on 16 vCPUs, summing to 2.2 min.", "Our DFT code, r²SCAN single point with band energies (24 atoms, 324 k-points, bands at 77 k-points, spin-polarised): 93 s on 16 vCPUs (Intel Xeon).", "Our DFT code, r²SCAN single point with density of states (24 atoms, 98 k-points, 784-point k-mesh for the density of states, spin-polarised): 53 s on 16 vCPUs (Intel Xeon).", "Our DFT code, r²SCAN+SOC single point with density of states (24 atoms, 98 k-points, 784-point k-mesh for the density of states): 3.0 min on 16 vCPUs (Intel Xeon).", "Together these used 3.3 vCPU-hours."]}}